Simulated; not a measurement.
{"formula": "LiMnBr4", "space_group": "P2/m", "property": "Bader charges", "method": {"name": "r²SCAN+U+rVV10 (U = 1.7 eV on Mn), with Bader's analysis of the density", "program": "our DFT code", "known_error": "In our tests on over 100 crystals, our DFT code's and VASP's mean charges of an element differed by 0.01 e in the median, and by about 0.3 e at most, in perchlorates, where our DFT code's match a calculation with all the electrons."}, "notes": ["A Bader charge is not an oxidation state: in a salt it's usually smaller, and in an alloy it also counts how the atoms share the space.", "Our own script averages the atoms' charges, and gives any maximum of the density on a bond between two like atoms of a non-metal or metalloid to those atoms.", "Electrons between the atoms, as in an electride, count as an atom's unless the density has a maximum there.", "The remaining notes are on the crystal's structure and ground state.", "r²SCAN+U+rVV10 can choose the wrong magnetic order, or give one to a crystal that really has none."], "caution": "The crystal's structure or ground state is in some doubt; see the notes after the results.", "values": {"mean_charges_e": {"Li": 0.9, "Mn": 1.42, "Br": -0.58}, "mean_basin_volumes_Å3": {"Li": 3.6, "Mn": 10.8, "Br": 34.0}}, "structure": {"cell": {"a": 6.436, "b": 3.809, "c": 6.139, "beta": 88.48}, "sites": [["Li", "1a", 0, 0, 0], ["Mn", "1e", 0.5, 0.5, 0], ["Br", "2m", 0.338, 0, 0.7581], ["Br", "2n", 0.1848, 0.5, 0.2382]], "relaxed_in": "r²SCAN+U+rVV10 (U = 1.7 eV on Mn)", "starting_structure": "a calculated one from the Alexandria database"}, "ground_state": {"method": "r²SCAN+U+rVV10", "program": "our DFT code", "energy_above_hull_meV_per_atom": 48, "magnetic_order": "ferromagnetic"}, "notes_on_the_results": {"notes": ["The remaining notes are on the crystal's structure and ground state.", "Another structure of this formula, one built by analogy with a form of LiMnCl₄, in space group P-1, lies 9 meV per atom below the crystal.", "The crystal comes out as a metal with its U, which suits insulators: a U favours moments, and an order of charges or orbitals that would open a gap can be missed."]}, "run_times": {"this_property": ["Our DFT code, r²SCAN+U+rVV10 single point with Bader charges (6 atoms, 576 k-points, spin-polarised): 25 s on 16 vCPUs (Intel Xeon)."]}}